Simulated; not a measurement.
{"formula": "Dy2CuGe4O12", "space_group": "P-1", "property": "orbital make-up of the electronic states", "method": {"name": "r²SCAN+U (U = 3 eV on Cu), with Löwdin's projections of the states", "program": "our DFT code", "known_error": "In our tests on eleven compounds of Cr to Ni, VASP's U, which acts on other orbitals than our DFT code's, gave the d states 1 to 9 points more of the valence edge, in one made the lowest empty state another band's, and moved the d states' centre up by up to 0.4 eV and the anion's p down by up to 0.6 in the five where those were compared, while another choice of orbitals often changes a share by 10 to 60% of itself."}, "notes": ["Our DFT code projects the states on free atoms' orbitals, made orthogonal by Löwdin's method, and our own script averages over energy, so counts and shares are approximate.", "A shell's centre is the mean energy of the middle 80% of its filled states, over all its element's atoms, and its marks are the means around their 10% and 90% points. Its count includes its share of the bonds, so a formally empty shell has one too.", "What a shell has below the lowest energy that is counted, as in the 2s bands of N, O and F, is left out, so its count can be short.", "Energies are from the valence-band top, and states are counted down to −12 eV, or −17 for Ge 4s. A shell may have gaps between its marks, so its centre is a mean and needn't be a level. Weight in a distant band can pull a mark far out, and the centre too.", "The U lowers the filled states of the shell that it acts on and raises the empty ones, so these figures depend on its size.", "The shares of the highest filled and the lowest empty state are means over any states that are degenerate with them. Those within 0.3 eV can differ, since a flatter band nearby can outweigh that state.", "The rest of the states lies in shells that aren't named, such as most elements' outer s, or in no orbital, as between the atoms. Most metals' empty p shells aren't projected on, so their neighbours' counts and shares take in part of that weight.", "The d shell of Dy is wide enough to take in part of the neighbours' states, so its weight in the filled states can be too high.", "The remaining notes are on the crystal's structure and ground state.", "Dy is calculated as trivalent, with its 4f electrons held in the core, so their moment and levels are left out. Its PAW file is pslibrary's, regenerated with an added f projector that was set by agreement with VASP.", "In our tests on ten oxides and oxychlorides of divalent Cu, the gap in r²SCAN with a U missed measured ones by 0.4 eV on average, and was from 1.0 too narrow to 0.4 too wide.", "r²SCAN+U can choose the wrong magnetic order, or give one to a crystal that really has none."], "caution": "The crystal's structure or ground state is in some doubt; see the notes after the results.", "values": {"filled_shells": {"Dy 5d": {"electrons_per_atom": 1.1, "centre_eV": -2.83, "lower_mark_eV": -5.3, "upper_mark_eV": -1.3}, "Cu 3d": {"electrons_per_atom": 9.2, "centre_eV": -3.01, "lower_mark_eV": -5.1, "upper_mark_eV": -1.0}, "Ge 4s": {"electrons_per_atom": 0.5, "centre_eV": -7.4, "lower_mark_eV": -8.6, "upper_mark_eV": -4.5}, "Ge 4p": {"electrons_per_atom": 1.0, "centre_eV": -4.24, "lower_mark_eV": -6.2, "upper_mark_eV": -2.2}, "O 2p": {"electrons_per_atom": 5.0, "centre_eV": -2.49, "lower_mark_eV": -5.7, "upper_mark_eV": -0.8}}, "shares_within_0.3_eV_of_the_valence_band_top_percent": {"O 2p": 78, "Cu 3d": 16, "Dy 5d": 1, "Ge 4p": 1, "the rest": 4}, "shares_within_0.3_eV_of_the_conduction_band_bottom_percent": {"Cu 3d": 68, "O 2p": 22, "Ge 4p": 2, "Ge 4s": 1, "Dy 5d": 1, "the rest": 7}, "shares_of_the_highest_filled_state_percent": {"O 2p": 79, "Cu 3d": 15, "Dy 5d": 1, "Ge 4p": 1, "the rest": 3}, "shares_of_the_lowest_empty_state_percent": {"Cu 3d": 68, "O 2p": 19, "Ge 4p": 2, "Ge 4s": 2, "Dy 5d": 1, "the rest": 7}, "other_spins_edge_below_the_valence_band_top_eV": 0.17, "other_spins_edge_above_the_conduction_band_bottom_eV": 1.11, "top_and_bottom_have_opposite_spins": true}, "structure": {"cell": {"a": 4.922, "b": 7.194, "c": 7.909, "alpha": 66.44, "beta": 87.24, "gamma": 77.54}, "sites": [["Dy", "2i", 0.0474, 0.7685, 0.4537], ["Cu", "1a", 0, 0, 0], ["Ge", "2i", 0.4206, 0.3817, 0.7948], ["Ge", "2i", 0.4612, 0.1659, 0.2226], ["O", "2i", 0.2189, 0.4223, 0.6053], ["O", "2i", 0.2283, 0.0651, 0.3887], ["O", "2i", 0.2475, 0.0078, 0.7969], ["O", "2i", 0.2525, 0.7733, 0.1926], ["O", "2i", 0.2663, 0.3009, 0.01], ["O", "2i", 0.413, 0.6547, 0.7157]], "relaxed_in": "r²SCAN+U (U = 3 eV on Cu)", "starting_structure": "a measured one from the Crystallography Open Database"}, "ground_state": {"method": "r²SCAN+U", "program": "our DFT code", "energy_above_hull_meV_per_atom": 18, "magnetic_order_without_4f_moments": "ferromagnetic", "kind_of_order_is_decided_in_this_method": false}, "notes_on_the_results": {"notes": ["The remaining notes are on the crystal's structure and ground state.", "The magnetic order is undecided, since the lowest states are too close to rank with confidence.", "The gap depends on the order: in r²SCAN+U and on the same k-points, another state, with opposed spins and no net moment, has a gap that is 0.09 eV wider.", "The electrons with a U may settle in several states, and this is the lowest that a search found in this cell."]}, "run_times": {"this_property": ["Our DFT code, r²SCAN+U single point with density of states (19 atoms, 80 k-points, 864-point k-mesh for the density of states, spin-polarised): 2.9 min on 16 vCPUs (AMD EPYC)."]}}